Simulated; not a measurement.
{"step": "Al(CH3)3Cl* → Al(CH3)2Cl* + CH3*", "face": "Ru(0001)", "about": "Part of a network of reactions for the thermal atomic layer deposition of Ru on itself. The slab was cut from the crystal at rev-vdW-DF2's lattice (a = 2.711, c = 4.276 Å), and is 6.4 Å thick, with its lowest 50% of atoms held. In rev-vdW-DF2's tests of this slab with Cl, CO and an adatom, a finer k-mesh than the energies' moved an energy of adsorption by up to 0.01 eV (0.5%), a wider cell (where the site was the same) by 0.01 eV (0.6%), and more held layers by 0.07 eV (3.3%), where the percentages are of those energies' mean size.", "method": "Plane-wave PAW DFT in our DFT code. rev-vdW-DF2 made the structures and vibrations, from starts that learned potentials proposed, and r²SCAN+rVV10, optB88-vdW and RPBE are single points on those structures. optB88-vdW is close kin to rev-vdW-DF2, so their agreement shows little, and RPBE has no dispersion, so it binds large fragments too weakly. A star marks what is adsorbed. Each fragment is alone in its cell on a clean face, where a film that grows is crowded and rough. Energies are electronic, with no zero-point energy unless they say so. The slab is Ru64, with its lowest 32 atoms held, in a cell of 1.02 nm² by 25 Å, with a dipole correction. Its k-mesh is 2×2 shifted for structures and 3×3 shifted for energies, which are extrapolated from a Gaussian smearing of 0.2 eV. Each energy had a search for lower electronic states. rev-vdW-DF2's also tested for a magnet, and the other methods have spin only where it found one. Wavenumbers are with the slab held still, so by the reduced mass the stretch of a bond to one of its atoms is too low, by up to about half where that atom is much the lighter. Reactants and products are each at their lowest found, and apart, from runs that aren't among those timed here. For a metal complex that any cycle doses, a whole silane, H2, O2, O3 and N2O, that is only among the forms in which it lands from the gas. Atoms count as bonded within 1.22 times the sum of their covalent radii plus 0.1 Å, and hollows of different stacking aren't told apart.", "search": "The learned potential PET-MAD began 18 scans and 40 guesses with the bonds half made, and refined the lowest, which it also tried at 24 other places. Another learned potential climbed from 32 copies of the lowest tops. A second search began from a low pose of Al(CH3)3Cl* that DFT had relaxed, and DFT also tried pulling that apart. DFT tried 6 of the lowest paths, and a lower one may exist. Moves between sites and conformers are taken to be faster than the step. One calculator jumped between all these structures, which is the likely cause of any warning on its trajectory's energy.", "known_errors": ["Against 15 barriers of small molecules on Ru, Rh, Ir and NiAl, derived from measurements (three are those of functionals that match molecular beams, one of them RPBE), the mean absolute error was 0.41 eV (46% of the mean size) in rev-vdW-DF2, 0.50 (55%) in r²SCAN+rVV10, 0.35 (39%) in optB88-vdW and 0.16 (18%) in RPBE. On average rev-vdW-DF2 put the 7 from the gas 0.56 eV (77%) too low, the 5 splittings on the surface 0.29 eV (31%) too low and the 3 recombinations 0.28 eV (22%) too high. In rev-vdW-DF2, 29 differences between them of over 0.2 eV (0.87 on average) were 58% off, and 86% had the right sign. So rev-vdW-DF2 missed our pass mark (0.2 eV and 25%, with differences under 50% off and 85% right in sign). RPBE met it. Trends between faces are barely tested. No measured case had a halogen, a precursor or a large ligand, or was on Mo or a silicide.", "In all 26 whole reactions that were checked against tabulated enthalpies (of metal halides, carbonyls and RuO₄), all four methods put the way from the gaseous precursor to the film too far uphill, by a mean 1.6 to 1.9 eV a molecule (47% to 57% of the mean size). Their spread doesn't show this error, and how it's shared among the steps is unknown.", "A random 162 steps were searched again on PET-MAD alone, about three times as hard and from another seed. In rev-vdW-DF2 its top was over 0.1 eV lower (about 14% of a typical barrier) in 24, and that much higher in 11. Only 10 of the lower ones were converged saddles that lead to the products, and those were at most 0.5 eV lower.", "As a test of the program alone, VASP made r²SCAN+rVV10 single points on the same structures for 1099 steps of smaller fragments without spin. Its barriers differed from our DFT code's by a mean 0.004 eV (0.6% of their mean size), and by at most 0.03."], "outcome": "The top is a saddle that was converged on DFT's forces, with a negative curvature along its mode. DFT relaxations from its two sides gave the structures before and after it. Those could stop at 0.05 eV/Å, so either may be a shelf and no true minimum. The Al–C distance is already 2.72 Å in the minimum before this saddle, as such a bond is stretched in the reactant too.", "top_above_the_reactants_eV": {"rev-vdW-DF2": 0.1, "r²SCAN+rVV10": 0.09, "optB88-vdW": 0.13, "RPBE": 0.17, "range": "0.08 eV, 65% of their mean size (0.04 eV without RPBE)"}, "reaction_energy_eV": {"rev-vdW-DF2": 0.12, "r²SCAN+rVV10": 0.04, "optB88-vdW": 0.12, "RPBE": 0.16, "range": "0.12 eV, 109% of their mean size (0.08 eV without RPBE)", "signs": "agree"}, "rates": {"about": "By transition-state theory, at kT/h over the highest in free energy of the top and the two sides, with no tunnelling, diffusion or count of equivalent paths. Where two fragments meet, a constant is per site, and is to be multiplied by both coverages. The adsorbate's atoms vibrate harmonically on a rigid slab, with imaginary modes and those under 50 cm⁻¹ raised to that, which understates the entropy of what is loosely bound.", "°C": [200, 300, 400], "forward": {"rev-vdW-DF2_zero_point_change_to_the_top_eV": -0.01, "rev-vdW-DF2_prefactor_over_the_top_at_300_°C_per_s": "3.7e+12", "log10_rate_constant_per_s": {"rev-vdW-DF2": [11.5, 11.7, 11.9], "r²SCAN+rVV10": [11.7, 11.9, 12.0], "optB88-vdW": [11.2, 11.5, 11.7], "RPBE": [10.8, 11.1, 11.4], "range": [0.9, 0.8, 0.6], "range_without_RPBE": [0.5, 0.4, 0.3]}}, "backward": {"rev-vdW-DF2_zero_point_change_to_the_top_eV": 0.05, "rev-vdW-DF2_prefactor_over_the_top_at_300_°C_per_s": "3.7e+12", "log10_rate_constant_per_s": {"rev-vdW-DF2": [12.3, 12.3, 12.3], "r²SCAN+rVV10": [11.5, 11.7, 11.8], "optB88-vdW": [12.0, 12.1, 12.2], "RPBE": [11.9, 12.1, 12.1], "range": [0.8, 0.6, 0.5], "range_without_RPBE": [0.8, 0.6, 0.5]}}}, "in_rev-vdW-DF2": {"apart": {"Al(CH3)3Cl*": "Al to 3 Ru; C to 2 Ru (×2); H to 1 Ru (×2); Cl to 1 Ru", "Al(CH3)2Cl*": "Al to 3 Ru; Cl to 1 Ru", "CH3*": "C to 3 Ru"}, "along_the_path": {"before": {"eV_against_the_top_on_the_structures_mesh": -0.01, "parting_Al1–C6_Å": 2.72, "bonded": "Al to 3 Ru; C to 1 Ru; C to 2 Ru; H to 1 Ru; Cl to 3 Ru"}, "top": {"eV_against_the_top_on_the_structures_mesh": 0.0, "parting_Al1–C6_Å": 2.83, "bonded": "Al to 3 Ru; C to 1 Ru; C to 2 Ru; H to 1 Ru; Cl to 3 Ru"}, "after": {"eV_against_the_top_on_the_structures_mesh": -0.1, "parting_Al1–C6_Å": 3.11, "bonded": "Al to 3 Ru; C to 1 Ru; C to 3 Ru; H to 1 Ru (×2); Cl to 3 Ru"}}, "at_the_top": {"bonds_to_the_slab_Å": {"Al1–Ru(s)": [2.51, 2.58, 2.6], "C2–Ru(s)": [2.31], "C6–Ru(s)": [2.2, 2.32], "H9–Ru(s)": [1.88], "Cl14–Ru(s)": [2.45, 2.5, 2.53]}, "own_bonds_Å": {"Al1–C2": 2.16, "C6–H9": 1.17, "Al1–C10": 1.96}, "bader_charge_e": 0.03, "bader_charges_e": {"Al1": 2.04, "C2": -0.59, "C6": -0.34, "C10": -0.7, "Cl14": -0.49}, "work_function_eV": {"clean": 5.3, "with_it": 4.55}, "d_band_centre_of_the_bonded_atoms_when_clean_eV": -1.46, "largest_move_of_a_slab_atom_Å": 0.14, "wavenumbers_cm-1": "98i 77 100 107 119 130 149 154 173 207 221 227 250 284 331 391 406 469 616 634 643 671 678 799 1165 1181 1202 1324 1361 1374 1398 1406 1484 2214 2848 2858 2907 2921 2927 2963 3005 3012", "structure_Å": "Al1 0.00 0.00 2.04; C2 0.00 2.14 2.36; H3 0.00 3.21 2.12; H4 0.91 2.00 2.97; H5 -0.89 2.00 3.00; C6 2.64 -1.00 1.86; H7 2.42 -0.30 2.68; H8 2.54 -2.02 2.29; H9 3.81 -0.85 1.86; C10 -0.05 -0.71 3.87; H11 0.74 -0.29 4.51; H12 -1.02 -0.48 4.35; H13 0.06 -1.80 3.85; Cl14 -2.93 0.13 1.96; Ru(s) -1.49 -0.71 0.06; Ru(s) -0.05 1.72 0.09; Ru(s) 1.39 -0.71 0.08; Ru(s) 3.98 -0.67 -0.01; Ru(s) -4.14 -0.69 -0.01; Ru(s) -2.80 1.69 0.01"}}, "notes_on_the_results": {"doubts": ["Al(CH3)3Cl* is 1.31 eV higher in rev-vdW-DF2 in the lowest pose found with no bond past the usual limit."]}, "run_times": ["a search for a fragment's poses with the learned potential PET-MAD (78 atoms): 712 s on 16 vCPUs (Intel Xeon).", "a search for a step's saddles with the learned potential PET-MAD, 2 runs (78 atoms): 1,797 to 2,314 s each on 16 vCPUs (AMD EPYC, Intel Xeon).", "rev-vdW-DF2 search for a saddle and its ends in our DFT code, with the learned potential PET-MAD choosing the steps, 5 runs (78 atoms): 281 to 3,322 s each on 16 vCPUs (AMD EPYC, Intel Xeon).", "rev-vdW-DF2 relaxation of a slab in our DFT code (64 atoms): 29 s on 16 vCPUs (AMD EPYC).", "rev-vdW-DF2 single point on a slab in our DFT code, with a search for lower electronic states, 3 runs (64 to 78 atoms): 18 to 319 s each on 16 vCPUs (AMD EPYC).", "r²SCAN+rVV10 single point on a slab in our DFT code, with a search for lower electronic states, 2 runs (64 to 78 atoms): 115 to 171 s each on 16 vCPUs (AMD EPYC).", "optB88-vdW single point on a slab in our DFT code, with a search for lower electronic states, 2 runs (64 to 78 atoms): 35 to 80 s each on 16 vCPUs (AMD EPYC, Intel Xeon).", "RPBE single point on a slab in our DFT code, with a search for lower electronic states, 2 runs (64 to 78 atoms): 31 to 47 s each on 16 vCPUs (AMD EPYC).", "searches for saddles and their ends with a learned potential, and not DFT (78 atoms): 27 s on one shared H100.", "rev-vdW-DF2 force constants of an adsorbate by finite differences in our DFT code, 3 runs (78 atoms): 521 to 666 s each on 16 vCPUs (AMD EPYC)."]}